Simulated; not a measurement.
{"formula": "CaMnBi2", "space_group": "P4/nmm", "property": "orbital make-up of the electronic states", "method": {"name": "r²SCAN+rVV10, with Löwdin's projections of the states", "program": "our DFT code", "known_error": "In our tests on 61 crystals, our DFT code and VASP agreed within 0.05 eV on a centre and 1 point on a share nine times in ten, but another choice of orbitals often changes a share by 10 to 60% of itself, and typically moves a centre by 0.1 eV, or by 0.3 for an early metal's d and 0.7 for a metal's p."}, "notes": ["Our DFT code projects the states on free atoms' orbitals, made orthogonal by Löwdin's method, and our own script averages over energy, so counts and shares are approximate.", "A shell's centre is the mean energy of the middle 80% of its filled states, over all its element's atoms, and its marks are the means around their 10% and 90% points. Its count includes its share of the bonds, so a formally empty shell has one too.", "Energies are from the Fermi level, and states are counted down to −12 eV, or −17 for Bi 6s and Bi 6p. A shell may have gaps between its marks, so its centre is a mean and needn't be a level. Weight in a distant band can pull a mark far out, and the centre too.", "Densities of states are of both spins, and are converged to about 5%, except beside narrow peaks and in dips. Those at the Fermi level are averaged over about 0.1 eV, so beside a steep edge they take in its tail.", "The rest of the states lies in shells that aren't named, such as most elements' outer s, or in no orbital, as between the atoms. Most metals' empty p shells aren't projected on, so their neighbours' counts and shares take in part of that weight.", "The empty d shell of Ca is projected on for the shares, and not for the counts.", "The d shell of Ca is wide enough to take in part of the neighbours' states, so its weight at the Fermi level can be too high.", "These states are calculated without spin–orbit coupling, which would split Bi 6p.", "The remaining notes are on the crystal's structure and ground state.", "r²SCAN+rVV10 can give a metal moments that are too large, or that the real one lacks, and can choose the wrong order."], "values": {"filled_shells": {"Mn 3d": {"electrons_per_atom": 5.5, "centre_eV": -3.83, "lower_mark_eV": -4.6, "upper_mark_eV": -1.9}, "Bi 6s": {"electrons_per_atom": 1.8, "centre_eV": -11.0, "lower_mark_eV": -12.1, "upper_mark_eV": -7.0}, "Bi 6p": {"electrons_per_atom": 4.1, "centre_eV": -2.58, "lower_mark_eV": -4.9, "upper_mark_eV": -0.8}}, "states_at_the_fermi_level_per_eV_per_atom": 0.23, "mean_states_per_eV_per_atom_in_ranges_from_the_fermi_level": {"−1.5 to 0 eV": 0.51, "−0.3 to 0 eV": 0.22, "0 to 0.3 eV": 0.1, "0 to 1.5 eV": 0.68}, "shares_at_the_fermi_level_percent": {"Bi 6p": 54, "Ca 3d": 34, "Mn 3d": 6, "Bi 6s": 2, "the rest": 4}, "states_at_the_fermi_level_per_eV_per_atom_of_its_element": {"Ca 3d": 0.31, "Mn 3d": 0.057, "Bi 6s": 0.007, "Bi 6p": 0.25}}, "structure": {"origin_choice": 2, "cell": {"a": 4.472, "c": 11.052}, "sites": [["Ca", "2c", 0.25, 0.25, 0.2696], ["Mn", "2a", 0.75, 0.25, 0], ["Bi", "2b", 0.75, 0.25, 0.5], ["Bi", "2c", 0.25, 0.25, 0.8404]], "relaxed_in": "r²SCAN+rVV10", "starting_structure": "a measured one from the Crystallography Open Database"}, "ground_state": {"method": "r²SCAN+rVV10", "program": "our DFT code", "energy_above_hull_meV_per_atom": 0, "magnetic_order": "antiferromagnetic"}, "notes_on_the_results": {"notes": ["Within 1.5 eV of the Fermi level the density of states, per eV and atom and averaged over about 0.1 eV, is highest (1.62) at +1.40 eV. Within 1.5 eV of the Fermi level it is lowest (0.082) at +0.10 eV.", "The remaining notes are on the crystal's structure and ground state.", "Spin–orbit coupling takes the ground state's density of states at the Fermi level from 0.23 to 0.31 per eV per atom."]}, "run_times": {"this_property": ["Our DFT code, r²SCAN+rVV10 single point with density of states, 2 runs (8 atoms, 256 k-points, 1,350-point k-mesh for the density of states, spin-polarised): 66 to 80 s each on 16 vCPUs (AMD EPYC).", "Of these, the runs added for the analysis of the shells (methods run: r²SCAN+rVV10) used 21 vCPU-minutes.", "Of these, the runs added for the analysis of the Fermi level (methods run: r²SCAN+rVV10) used 18 vCPU-minutes.", "A calculation may also rest on runs that weren't added for it."]}}